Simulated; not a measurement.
{"formula": "Ag4GeP10", "space_group": "R3m", "property": "electric field gradients and quadrupole couplings", "method": {"name": "r²SCAN", "program": "dft", "known_error": "In our tests on 74 crystals, 83 quadrupole couplings of various elements lay typically 10% from the measured ones, and within 25% four times in five, though small ones can be far off."}, "notes": ["The gradients are for atoms at rest. Vzz is the tensor's principal value of largest size. A coupling is the size of eQVzz/h, for the isotope's tabulated quadrupole moment Q (Stone, IAEA, INDC(NDS)-0833, 2021). A site's number counts its element's sites in the structure's order."], "caution": "Some of these results are doubtful; see the notes after them.", "values": {"sites": {"Ag1": {"Vzz_1e21_V_per_m2": -2.56, "asymmetry": 0.0}, "Ag2": {"Vzz_1e21_V_per_m2": 5.4, "asymmetry": 0.98}, "Ge": {"Vzz_1e21_V_per_m2": -6.07, "asymmetry": 0.0, "Vzz_axis": "along c", "isotope": "73Ge", "quadrupole_coupling_size_MHz": 28.8, "highest_NQR_line_MHz": 4.79}, "P1": {"Vzz_1e21_V_per_m2": -6.89, "asymmetry": 0.0}, "P2": {"Vzz_1e21_V_per_m2": -6.06, "asymmetry": 0.57}, "P3": {"Vzz_1e21_V_per_m2": -8.23, "asymmetry": 0.8}, "P4": {"Vzz_1e21_V_per_m2": -8.23, "asymmetry": 0.23}}}, "structure": {"cell": {"a": 7.408, "c": 18.651}, "sites": [["Ag", "3a", 0, 0, 0], ["Ag", "9b", 0.1318, 0.8682, 0.4638], ["Ge", "3a", 0, 0, 0.5884], ["P", "3a", 0, 0, 0.1298], ["P", "9b", 0.1583, 0.8417, 0.3274], ["P", "9b", 0.1732, 0.8268, 0.8329], ["P", "9b", 0.1738, 0.8262, 0.9493]], "relaxed_in": "r²SCAN", "starting_structure": "a calculated one, made by putting other elements into a structure from the Materials Project or the Crystallography Open Database and relaxing it with the learned potential PET-OMat"}, "ground_state": {"method": "r²SCAN", "program": "dft", "energy_above_hull_meV_per_atom": 32, "magnetic_order": "none"}, "notes_on_the_results": {"notes": ["By Löwdin's projections, Ge's p orbital along the axis of Vzz holds 0.94 electrons, and the two across it 0.76 each on average. These counts move charge from anions to cations, so they compare only between sites with like neighbours, and to about 0.03 electron. In our tests an imbalance of under 0.2 electron followed the gradient poorly.", "At Ag1, Ag2, P1, P2, P3 and P4, a coarser mesh of k-points may change the gradient by up to a quarter, or by 0.04 × 10²¹ V/m² where it is small.", "Where the asymmetry is near 1, Vzz's sign and axis say little."]}, "run_times": {"this_property": ["r²SCAN single point with electric field gradients, 2 runs (15 atoms): 9 s (7×7×7 k-mesh) and 13 s (9×9×9 k-mesh) on 16 vCPUs (AMD EPYC).", "r²SCAN single point (15 atoms, 7×7×7 k-mesh): 18 s on 16 vCPUs (AMD EPYC).", "Together these used 11 vCPU-minutes."]}}